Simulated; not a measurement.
{"formula": "ScCo2C", "space_group": "P6_222", "property": "magnetic ground state among collinear orders", "method": {"name": "r²SCAN", "program": "dft", "known_error": "On metals of V to Ni other than oxides and halides in our tests, it told rightly whether a magnet has a net moment or is an antiferromagnet in 82 of 96, made strong magnets' net moments 14% too large on average, and gave moments to 13 of 22 that have no magnetic order. Its competing phases and elements may have used any of our builds. Put on one zero, their energies agreed within 0.13 meV per atom in nine of ten, but about one magnetic run in fifty ended in another state."}, "notes": ["The moments are spins alone, and a site's is that within a sphere whose radius is about 0.4 of its atom's shortest bond.", "Moments that are too large can reverse the polarisation's sign, as they do in iron.", "r²SCAN puts the magnetic metals Cr, Fe and Co too low in energy beside many of their compounds, so one that has been made can seem unstable, most of all where that element is among its competing phases.", "In our tests r²SCAN made most magnetic metals' net moments too large, a few by over half. A weak moment can be several times too large, and even a large one may not be real."], "caution": "Some of these results are doubtful; see the notes after them.", "structure": {"cell": {"a": 4.685, "c": 7.166}, "sites": [["Sc", "3c", 0.5, 0, 0], ["Co", "6i", 0.1489, 0.2978, 0], ["C", "3d", 0.5, 0, 0.5]], "relaxed_in": "r²SCAN", "starting_structure": "a calculated one, made by putting other elements into a structure from the Materials Project or the Crystallography Open Database and relaxing it with the learned potential PET-OMat"}, "values": {"magnetic_order": "ferrimagnetic", "kind_of_order_is_decided_in_this_method": false, "net_moment_μB_per_formula_unit": 0.36, "magnetisation_T": 0.091, "site_moments_μB": {"Sc": [0.01, -0.04], "Co": [0.69, -0.79], "C": [0.0, -0.04]}, "spin_polarisation_at_fermi_level_percent": -26, "list_of_orders": [{"order": "spins opposed in all of the Co–Co pairs at 2.68 Å, none at 2.85 Å and none at 4.92 Å", "energy_meV_per_magnetic_atom": -8.2}, {"order": "the ground state's order (spins opposed in 2/3 of the Co–Co pairs at 2.68 Å, none at 2.85 Å and 2/3 at 4.92 Å)", "energy_meV_per_magnetic_atom": -8.1}, {"order": "parallel spins (0.6 μB on Co)", "energy_meV_per_magnetic_atom": 0}, {"order": "spins opposed in none of the Co–Co pairs at 2.68 Å, 2/3 at 2.85 Å and none at 4.92 Å", "energy_meV_per_magnetic_atom": 0.4}]}, "ground_state": {"method": "r²SCAN", "program": "dft", "energy_above_hull_meV_per_atom": 72}, "notes_on_the_results": {"notes": ["By their coarse meshes of k-points, the list's energies can be several meV off.", "The polarisation is averaged over about 0.1 eV, and is negative since it favours the minority spin.", "The magnetic order is undecided, since the lowest states are too close to rank with confidence. One of them has opposed spins and no net moment, and the values are for another. Spins are parallel out to 2.42 Å, and opposed in 2/3 of the Co–Co pairs at 2.68 Å and in none at 2.86 Å.", "This is the lowest state found from 15 collinear starts. The list's distances and energies, per Co, are from rougher runs with fewer k-points, on the structure relaxed from parallel spins. With the two compared states relaxed and with the full k-points, this state lies 8.9 meV per Co below parallel spins. The order that is lowest in the list has no final run to set against this one, so the pattern of the opposed spins is in doubt. The list leaves out further states, from +2.0 up."]}}